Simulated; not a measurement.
{"formula": "Na2CeCl6", "space_group": "R-3", "property": "refractive index and optical absorption", "method": {"name": "r²SCAN+rVV10 by independent particles, moved to HSE06's gap, without excitons, local fields, phonons or spin–orbit coupling", "program": "dft", "known_error": "In our tests on 54 crystals with direct gaps over 1.2 eV, it missed the refractive index measured below the gap by 3% on average, while Abbe numbers were about a quarter too high, and absorption near the edge was often only half the measured."}, "notes": ["Local fields would lower the index and the absorption most for light polarised perpendicular to its layers. In our tests on four layered semiconductors, that index less the one within the layers was 0.2 to 0.6 too high, so a large birefringence may be half the real one, and a small one many times too small or of the wrong sign. r²SCAN+rVV10 misplaces the f levels of Ce, so the transitions from or to them are unreliable.", "The onsets share the error of HSE06's gap. In our three tests on gaps that end in an empty f level, HSE06 without spin–orbit coupling lay 0 to 1.1 eV above the measured optical gap.", "Coordinates of k are in the reciprocal axes of the conventional cell.", "The remaining notes are on the crystal's structure and ground state.", "The gap of a halide in r²SCAN+rVV10 is typically 25 to 35% too narrow, by our tests."], "caution": "Some of these results are doubtful; see the notes after them.", "structure": {"cell": {"a": 6.984, "c": 17.393}, "sites": [["Na", "6c", 0, 0, 0.3304], ["Ce", "3a", 0, 0, 0], ["Cl", "18f", 0.0059, 0.3188, 0.0826]], "relaxed_in": "r²SCAN+rVV10", "starting_structure": "a calculated one, made by putting other elements into a structure from the Materials Project or the Crystallography Open Database and relaxing it with the learned potential PET-OMat"}, "values": {"refractive_index_at_long_wavelengths": 1.77, "electronic_permittivity": 3.13, "refractive_index_at_589_nm": 1.84, "refractive_index_at_589_nm_by_polarisation": {"across c": 1.85, "along c": 1.8}, "birefringence_at_long_wavelengths": 0.044, "birefringence_at_589_nm": 0.052, "abbe_number": 14, "onset_of_direct_absorption_at_1_per_μm_eV": 3.46, "onset_above_band_gap_eV": 0.16, "onset_of_direct_absorption_at_10_per_μm_eV": 3.52, "direct_absorption_at_589_nm_per_μm": 0, "efficiency_of_an_ideal_solar_cell_0.5_μm_thick_by_direct_absorption_percent": 1.5}, "ground_state": {"method": "r²SCAN+rVV10", "program": "dft", "energy_above_hull_meV_per_atom": 13, "magnetic_order": "none"}, "notes_on_the_results": {"notes": ["Every transition is moved up by 1.36 eV, which makes the least direct gap 3.30 eV, as in HSE06. That is also its band gap.", "The transition across r²SCAN+rVV10's least direct gap, at a point near k = (0.36, −0.23, 0.4), is forbidden or nearly so: its Kane energy 2|p|²/m is under 0.01 eV. No transition at that point up to 3.0 eV higher has a mean Kane energy of 1 eV.", "The polarisations' onsets lie close together: their spread, from where one reaches 1 per μm to where all do, is 0.01 eV.", "Up to 10 eV, the mean ε₂, smoothed by 0.1 eV, has peaks of 2.6 at 3.8 eV, 2.8 at 5.3 eV and 3.6 at 8.0 eV.", "Spin–orbit coupling, which is left out, narrows the band gap by 0.08 eV, and may move the onsets by as much.", "The remaining notes are on the crystal's structure and ground state.", "Another structure of this formula, one from Alexandria in space group P4_2/mnm, lies 7 meV per atom below the crystal."]}, "run_times": {"this_property": ["HSE06 single point with band energies (9 atoms, 50 k-points, bands at 3 k-points): 62 s on 16 vCPUs (Intel Xeon).", "r²SCAN+rVV10 single point with independent-particle optics (9 atoms, 4×4×4 k-mesh, 93 bands, k·p interpolation between the k-points): 34 s on 4 vCPUs (Intel Xeon).", "r²SCAN+rVV10 single point with independent-particle optics (9 atoms, 4×4×4 k-mesh, 1 k-point for the optics, 29 empty bands): 31 s on 4 vCPUs (Intel Xeon).", "Together these used 21 vCPU-minutes."]}}